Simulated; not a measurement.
{"formula": "CdBeSe2", "space_group": "I-42d", "property": "Raman spectrum", "method": {"name": "harmonic modes at Γ, from force constants, Born charges and Raman tensors by perturbation theory in r²SCAN, with Placzek's formula for a powder's areas at 532 nm and 300 K, off resonance", "program": "The DFT code, with our own scripts for the modes, their symmetries and their areas", "known_error": "In our tests on 40 insulators, half of 110 measured Raman lines were met within 1.4%, and nine in ten within 7%; the line of largest area was the one that is measured strongest in 8 of 10 crystals (whose spectra we took from memory), and no efficiency was set against a measured one."}, "notes": ["Strongest means of largest area. Widths aren't calculated, and a narrow line may stand taller.", "Only a few kinds of bond are examined in naming a mode's motion, so it may also stretch others.", "Stability away from Γ wasn't calculated.", "The remaining notes are on the crystal's structure and ground state.", "The gap in r²SCAN is typically 20 to 30% too narrow, by our tests."], "caution": "Some of these results are doubtful; see the notes after them.", "values": {"lines_allowed_by_symmetry": 13, "strongest_line_cm-1": 180, "strongest_line_percent_of_area": 37, "strongest_line_efficiency_1e-9_per_cm_per_sr": 620, "total_efficiency_1e-9_per_cm_per_sr": 1700, "lines": [{"frequency_cm-1": 61, "symmetry": "E", "area_percent_of_strongest": 19, "kinetic_energy_and_motion": "Cd 66%, Se 34%"}, {"frequency_cm-1": 79, "symmetry": "B1", "area_percent_of_strongest": "<1", "kinetic_energy_and_motion": "Cd 83%, Se 16%"}, {"frequency_cm-1": 90, "symmetry": "B2", "area_percent_of_strongest": 90, "kinetic_energy_and_motion": "Se 48%, Cd 46%"}, {"frequency_cm-1": 126, "symmetry": "E", "area_percent_of_strongest": 11, "kinetic_energy_and_motion": "Se 61%, Cd 34%"}, {"frequency_cm-1": 180, "symmetry": "A1", "area_percent_of_strongest": 100, "kinetic_energy_and_motion": "Se 100%"}, {"frequency_cm-1": 182, "symmetry": "E", "area_percent_of_strongest": 7, "kinetic_energy_and_motion": "Se 71%, Cd 29%"}, {"frequency_cm-1": 188, "symmetry": "E", "area_percent_of_strongest": 5, "kinetic_energy_and_motion": "Se 68%, Cd 31%"}, {"frequency_cm-1": 190, "symmetry": "B2", "area_percent_of_strongest": 16, "kinetic_energy_and_motion": "Se 86%"}, {"frequency_cm-1": 201, "symmetry": "B1", "area_percent_of_strongest": "<1", "kinetic_energy_and_motion": "Se 83%, Cd 17%"}, {"frequency_cm-1": 418, "symmetry": "E", "area_percent_of_strongest": "<1", "kinetic_energy_and_motion": "Be 94%; stretches Be–Se"}, {"frequency_cm-1": 435, "symmetry": "B2", "area_percent_of_strongest": 4, "kinetic_energy_and_motion": "Be 90%; stretches Be–Se"}, {"frequency_cm-1": 470, "symmetry": "E", "area_percent_of_strongest": 14, "kinetic_energy_and_motion": "Be 96%; stretches Be–Se"}, {"frequency_cm-1": 488, "symmetry": "B1", "area_percent_of_strongest": 4, "kinetic_energy_and_motion": "Be 98%; stretches Be–Se"}], "optical_modes_by_where_symmetry_allows_them": {"Raman": "A1 + 3B1", "Raman and infrared": "3B2 + 6E", "neither Raman nor infrared": "2A2"}, "mean_electronic_permittivity": 6.14}, "structure": {"cell": {"a": 5.731, "c": 10.8}, "sites": [["Cd", "4a", 0, 0, 0], ["Be", "4b", 0, 0, 0.5], ["Se", "8d", 0.3088, 0.25, 0.125]], "relaxed_in": "r²SCAN", "starting_structure": "a calculated one from the Alexandria database"}, "ground_state": {"method": "r²SCAN", "program": "dft", "energy_above_hull_meV_per_atom": 29, "magnetic_order": "none"}, "notes_on_the_results": {"notes": ["The line at 90 cm⁻¹ is 90% as strong as the strongest, so a small error could make them change places.", "In the vibration at 180 cm⁻¹, with the largest move of an atom taken as 0.1 Å, the first-order changes of length include +0.05 Å for Be–Se (2.25 Å long) and −0.07 Å for Cd–Se (2.65 Å long).", "With a least direct gap of only 2.33 eV in r²SCAN, the Raman strengths are rough, and in our test a gap of 1.2 eV gave ZnO the wrong strongest line. They grow fast as a gap narrows, so any error in the gap shows in them, and a laser of 2.33 eV that is near the real gap, or above it, gives other strengths, by resonance.", "Polar modes are given at their transverse frequencies, with only the Raman area that is scattered within about 15 cm⁻¹ of those. Their longitudinal and oblique waves scatter at other frequencies, up to 503 cm⁻¹, and are left out of the lines, the total and the shares."]}, "run_times": {"this_property": ["r²SCAN DFPT Γ-point phonons, permittivity and Born charges with their ground state (8 atoms, 5×5×5 k-mesh, further k-points of its own for the field's response): 42 s on 16 vCPUs (AMD EPYC).", "r²SCAN DFPT Raman tensors and χ⁽²⁾ with their ground state (8 atoms, 4×4×4 k-mesh, 7×7×7 k-mesh for the density and further k-points of its own for the field's response): 92 s on 16 vCPUs (AMD EPYC).", "Together these used 36 vCPU-minutes."]}}